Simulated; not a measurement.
{"material": "amorphous SiO₂/largely crystalline HfO₂ with an oxide layer of 50% Lu and 50% Nb, at 3.6×10¹⁴ cations/cm²", "family": "thinner and thicker dipole layers between amorphous silica and largely crystalline hafnia", "design": {"dopant": "Lu", "codopant": "Nb", "share": 50, "cations": 4}, "added_cations_1e14_per_cm2": {"Lu": 1.81, "Nb": 1.81}, "method": "Learned potentials made this structure. NEP89 quenched the two films, and PET-MAD relaxed them, and then, with every mass set to 25 u, melted the middle of the stack at 5000 K, held it at 3200 K for 4.5 ps, cooled it to 1400 K in 9 ps and then to 100 K, and relaxed it. r²SCAN at 500 eV (PAW, Γ point, dipole correction) then relaxed it for up to 12 steps, towards 0.12 eV/Å. Atoms tagged 0 stayed where the potentials put them, and those tagged 2 moved as one body. The undoped stacks' and crystalline oxides' values were calculated beforehand in the DFT code, with the same PAW files. A threshold shift is the vacuum step of a blank, which is the same stack with a layer of HfO₂, less this stack's. The blank's layer has as many cations as this one. What HSE06 adds to the blank is taken from a blank with eight. No cell was tested for whether bonds still join the silica to the hafnia.", "check_against_measurements": "At this dose the method failed its check. With La, Al and Y, mean shifts from the blank were 0.165 V off, where predicting no shift gives 0.166, though the three came out in the measured order. From the stack with no layer, which wasn't the check's zero, they were 0.05 V off. The measured values were interpolated or scaled from other doses, and the other elements and quantities are unchecked at this one. No measured shift was compared for Lu. No measured shift was compared for Nb.", "limits": "There is no silicon channel, gate metal or fixed charge, and the layer was put at the interface by hand. The potentials have no explicit long-range electrostatics. PET-MAD's energies favour large dipoles more than r²SCAN's do, so it probably exaggerates differences between layers. The slab's free faces can set its gap. The melt's height is fixed by an assumed volume for each oxide, which the added thickness mostly repeats.", "note": "This is one small glass. Its step scatters from glass to glass by 0.6 to 1.2 V, depending on the layer, so only the mean of many is a prediction. A state's shares are as the DFT code divides it among the atoms, and another division would give other shares.", "zero_of_the_shifts": "The blank only adds HfO₂ to HfO₂, which should shift nothing, yet its vacuum step lies 0.21 ± 0.05 V from that of the stack with no layer, for an unknown cause. So the zero of these shifts is unsure by about that much, and those from the blank were mostly more negative than the measured ones. This layer's mean shift is negative from the blank and positive from the stack with no layer, so the calculation doesn't show which way it moves a threshold.", "threshold_shift_of_all_cells_V": {"mean": -0.045, "standard_error": 0.076, "cells": 127, "mean_from_the_stack_with_no_layer": 0.175}, "r2SCAN": {"vacuum_step_hafnia_less_silica_eV": -0.883, "slab_gap_eV": 3.573, "highest_filled_state_shares": {"Si": 0.0, "O": 0.95, "Hf": 0.05, "Lu": 0.0, "Nb": 0.0}, "lowest_empty_state_shares": {"Si": 0.03, "O": 0.32, "Hf": 0.02, "Lu": 0.0, "Nb": 0.63}, "threshold_shift_V": -0.86, "largest_force_left_eV_per_angstrom": 0.11, "dopants": {"Lu": {"effective_coordination_number": 3.96, "oxygen_bond_angstrom": 2.163, "share_of_its_oxygens_on_Si": 0.5, "share_of_its_oxygens_on_Hf": 0.62}, "Nb": {"effective_coordination_number": 4.75, "oxygen_bond_angstrom": 1.93, "share_of_its_oxygens_on_Si": 0.5, "share_of_its_oxygens_on_Hf": 0.4}}, "Si_O_Si_bridges": 42, "oxygens_on_one_Si": 12, "O_O_bonds": 0}, "structure_from_the_learned_potentials": {"cell_angstrom": [10.5, 10.5, 28.0], "elements": "Si O O O O O O Si O Si O O Si O Si Si O O O O O O O Si O Si Si Si O Si O O Si O Si O O O Si Si O O O O O O Si Si O O O O O O Si Si O O O O O Si Si O O O O Si O Si O Si O Hf Hf O Hf Hf Hf O O Hf Hf O O Hf Hf O Hf O O O O O O O Hf O Hf Hf O O O Hf O O O O O O Hf O O Hf O O O Hf O O O Hf O O O Hf O Hf O O O O O O O Hf Hf O Hf Hf O O O O O Lu Lu Nb O O O O Nb O O O", "tags": "000101010101000101100110101010011100000101101001111000110010110010111110122221212221221211212122211112212211221111111222222112211121212112212111111111111111", "positions_angstrom": [[4.192, 7.309, 6.319], [10.113, 2.678, 6.995], [5.676, 0.878, 5.197], [4.175, 4.893, 12.069], [7.445, 2.252, 6.703], [3.547, 9.81, 11.894], [2.158, 2.069, 6.474], [3.99, 0.446, 12.965], [2.629, 6.923, 6.092], [6.69, 6.244, 14.818], [1.363, 6.406, 8.42], [2.484, 7.756, 10.324], [7.486, 5.762, 8.654], [6.693, 7.176, 8.54], [5.198, 10.013, 6.016], [8.075, 0.366, 9.769], [8.448, 8.192, 6.453], [8.068, 5.399, 10.174], [9.294, 8.158, 12.317], [10.499, 6.681, 6.052], [5.989, 3.708, 5.329], [3.803, 3.334, 9.938], [0.15, 8.637, 10.036], [3.377, 1.341, 7.269], [0.55, 10.091, 12.363], [1.363, 6.176, 6.792], [0.841, 3.294, 12.099], [5.959, 2.256, 6.079], [2.738, 6.904, 15.173], [1.162, 3.162, 7.155], [6.44, 9.789, 7.037], [0.029, 7.125, 14.507], [1.046, 7.275, 9.783], [8.955, 10.46, 11.047], [8.837, 1.728, 7.3], [5.156, 6.067, 5.96], [8.263, 9.516, 8.856], [6.666, 4.734, 7.699], [5.213, 7.354, 9.157], [9.433, 5.324, 11.072], [4.788, 8.552, 5.413], [6.085, 3.514, 10.822], [4.989, 5.772, 9.723], [4.737, 2.256, 7.18], [6.587, 0.834, 10.234], [1.644, 3.34, 8.711], [6.424, 5.077, 6.105], [6.289, 1.983, 11.374], [10.037, 3.825, 11.223], [4.972, 1.505, 12.218], [6.816, 4.816, 13.996], [8.926, 6.031, 7.97], [8.643, 1.626, 8.908], [3.774, 10.405, 6.685], [4.757, 4.436, 10.636], [9.278, 7.07, 13.518], [4.245, 7.67, 7.917], [7.83, 5.786, 5.605], [4.986, 8.275, 10.452], [1.404, 4.589, 6.469], [7.946, 7.198, 14.444], [10.015, 9.301, 11.397], [8.938, 6.659, 6.46], [8.978, 0.225, 6.688], [1.633, 4.53, 12.869], [2.813, 1.052, 8.767], [0.199, 6.215, 10.666], [2.51, 2.428, 9.696], [1.723, 2.328, 11.122], [3.609, 8.292, 11.366], [2.65, 1.154, 13.581], [8.029, 9.513, 7.245], [4.368, 9.001, 19.166], [9.611, 1.298, 22.376], [4.363, 9.132, 21.275], [0.864, 7.693, 22.8], [6.112, 1.296, 22.377], [0.674, 2.84, 17.238], [9.611, 6.548, 22.375], [0.922, 9.475, 19.139], [2.613, 8.015, 20.983], [7.861, 9.134, 21.278], [2.613, 6.544, 22.372], [2.528, 3.916, 17.274], [0.859, 5.252, 22.742], [0.862, 3.881, 21.274], [9.353, 5.187, 18.607], [7.857, 5.254, 22.749], [2.894, 0.624, 15.564], [7.868, 9.24, 19.224], [7.863, 2.447, 22.802], [9.072, 0.253, 14.493], [6.112, 2.767, 20.987], [1.339, 9.757, 14.932], [7.863, 7.696, 22.803], [4.362, 7.693, 22.801], [7.861, 3.884, 21.276], [1.056, 1.76, 15.505], [0.989, 7.97, 16.067], [6.152, 10.038, 18.536], [4.349, 6.395, 17.833], [2.612, 2.764, 20.981], [4.36, 2.444, 22.801], [2.771, 10.134, 18.72], [7.857, 0.005, 22.751], [9.6, 0.045, 20.791], [10.492, 2.435, 13.209], [2.413, 1.284, 17.592], [0.865, 2.443, 22.8], [2.608, 0.04, 20.79], [2.523, 5.43, 18.592], [7.851, 6.441, 18.382], [7.844, 4.037, 19.153], [4.078, 2.638, 17.894], [7.119, 2.303, 14.97], [5.862, 3.5, 17.432], [9.796, 4.224, 16.905], [0.863, 9.131, 21.274], [9.611, 8.019, 20.987], [6.107, 0.044, 20.791], [0.859, 0.002, 22.744], [4.362, 3.882, 21.274], [2.609, 5.29, 20.789], [5.724, 9.181, 16.712], [4.062, 4.547, 14.673], [6.112, 6.545, 22.376], [6.106, 5.293, 20.789], [6.238, 5.269, 18.478], [4.346, 2.094, 15.924], [2.904, 9.212, 16.782], [4.363, 0.002, 22.746], [10.162, 1.492, 18.165], [6.113, 8.018, 20.987], [4.283, 4.193, 19.216], [9.6, 5.294, 20.79], [5.734, 3.634, 15.449], [4.342, 7.709, 16.31], [9.612, 2.769, 20.987], [2.612, 1.295, 22.374], [9.522, 10.161, 18.415], [4.362, 5.251, 22.745], [7.57, 0.45, 17.375], [4.659, 0.955, 18.714], [10.014, 8.99, 16.905], [7.59, 2.083, 12.279], [6.997, 0.194, 15.41], [8.411, 3.329, 13.569], [0.279, 0.567, 14.003], [5.368, 7.145, 14.663], [3.443, 7.302, 12.617], [1.292, 6.703, 17.69], [9.097, 5.622, 12.684], [3.133, 5.625, 13.535], [4.651, 10.399, 14.378], [0.808, 4.223, 19.12], [6.489, 5.548, 16.294]]}, "structure_after_r2SCAN": {"cell_angstrom": [10.5, 10.5, 28.0], "elements": "Si O O O O O O Si O Si O O Si O Si Si O O O O O O O Si O Si Si Si O Si O O Si O Si O O O Si Si O O O O O O Si Si O O O O O O Si Si O O O O O Si Si O O O O Si O Si O Si O Hf Hf O Hf Hf Hf O O Hf Hf O O Hf Hf O Hf O O O O O O O Hf O Hf Hf O O O Hf O O O O O O Hf O O Hf O O O Hf O O O Hf O O O Hf O Hf O O O O O O O Hf Hf O Hf Hf O O O O O Lu Lu Nb O O O O Nb O O O", "tags": "000101010101000101100110101010011100000101101001111000110010110010111110122221212221221211212122211112212211221111111222222112211121212112212111111111111111", "positions_angstrom": [[4.192, 7.309, 6.319], [10.113, 2.678, 6.995], [5.676, 0.878, 5.197], [4.25, 4.845, 11.993], [7.445, 2.252, 6.703], [3.544, 9.756, 11.78], [2.158, 2.069, 6.474], [4.046, 0.35, 12.848], [2.629, 6.923, 6.092], [6.781, 6.012, 14.717], [1.363, 6.406, 8.42], [2.467, 7.694, 10.34], [7.486, 5.762, 8.654], [6.693, 7.176, 8.54], [5.198, 10.013, 6.016], [8.09, 0.351, 9.77], [8.448, 8.192, 6.453], [8.091, 5.34, 10.15], [9.319, 8.068, 12.32], [10.499, 6.681, 6.052], [5.989, 3.708, 5.329], [3.804, 3.337, 9.867], [0.097, 8.543, 9.991], [3.377, 1.341, 7.269], [0.624, 9.977, 12.242], [1.363, 6.176, 6.792], [0.879, 3.184, 12.067], [5.959, 2.256, 6.079], [2.863, 6.641, 15.128], [1.162, 3.162, 7.155], [6.44, 9.789, 7.037], [0.154, 6.905, 14.392], [1.038, 7.217, 9.792], [8.939, 10.382, 11.054], [8.837, 1.728, 7.3], [5.156, 6.067, 5.96], [8.263, 9.516, 8.856], [6.666, 4.734, 7.699], [5.213, 7.354, 9.157], [9.468, 5.206, 11.025], [4.788, 8.552, 5.413], [6.102, 3.455, 10.693], [5.001, 5.748, 9.655], [4.737, 2.256, 7.18], [6.57, 0.771, 10.163], [1.644, 3.34, 8.711], [6.424, 5.077, 6.105], [6.295, 1.945, 11.277], [10.082, 3.708, 11.172], [4.99, 1.472, 12.144], [6.902, 4.6, 13.883], [8.926, 6.031, 7.97], [8.643, 1.626, 8.908], [3.774, 10.405, 6.685], [4.794, 4.405, 10.546], [9.355, 6.916, 13.465], [4.245, 7.67, 7.917], [7.83, 5.786, 5.605], [5.001, 8.203, 10.486], [1.404, 4.589, 6.469], [8.046, 6.986, 14.43], [10.004, 9.21, 11.365], [8.938, 6.659, 6.46], [8.978, 0.225, 6.688], [1.681, 4.408, 12.822], [2.813, 1.052, 8.767], [0.232, 6.116, 10.658], [2.524, 2.416, 9.674], [1.777, 2.242, 11.096], [3.606, 8.206, 11.372], [2.712, 1.009, 13.514], [8.029, 9.513, 7.245], [4.512, 8.639, 18.995], [9.764, 0.879, 22.221], [4.516, 8.713, 21.12], [1.017, 7.274, 22.644], [6.264, 0.878, 22.221], [0.818, 2.529, 17.15], [9.764, 6.129, 22.22], [1.075, 9.103, 18.991], [2.766, 7.596, 20.827], [8.013, 8.716, 21.123], [2.765, 6.126, 22.217], [2.687, 3.589, 17.135], [1.011, 4.833, 22.586], [1.015, 3.462, 21.118], [9.492, 4.818, 18.475], [8.009, 4.835, 22.593], [3.021, 0.338, 15.443], [8.008, 8.87, 19.064], [8.016, 2.028, 22.647], [9.187, 0.057, 14.407], [6.265, 2.348, 20.832], [1.458, 9.5, 14.79], [8.016, 7.277, 22.648], [4.514, 7.274, 22.646], [8.013, 3.465, 21.121], [1.18, 1.493, 15.414], [1.128, 7.703, 15.962], [6.305, 9.718, 18.408], [4.477, 6.06, 17.746], [2.765, 2.346, 20.826], [4.512, 2.025, 22.646], [2.918, 9.796, 18.578], [8.01, -0.414, 22.596], [9.753, -0.374, 20.636], [10.572, 2.277, 13.161], [2.562, 0.957, 17.459], [1.017, 2.024, 22.645], [2.76, -0.378, 20.635], [2.675, 5.089, 18.451], [7.998, 6.068, 18.265], [7.989, 3.653, 18.994], [4.229, 2.299, 17.754], [7.212, 2.073, 14.849], [5.994, 3.201, 17.275], [9.925, 3.872, 16.757], [1.015, 8.712, 21.119], [9.763, 7.6, 20.832], [6.26, -0.375, 20.636], [1.011, -0.417, 22.588], [4.514, 3.463, 21.119], [2.761, 4.871, 20.634], [5.849, 8.91, 16.559], [4.131, 4.318, 14.555], [6.265, 6.126, 22.22], [6.259, 4.874, 20.634], [6.381, 4.917, 18.367], [4.484, 1.81, 15.782], [3.031, 8.9, 16.641], [4.515, -0.417, 22.591], [10.328, 1.151, 18.065], [6.266, 7.599, 20.832], [4.43, 3.824, 19.079], [9.752, 4.875, 20.635], [5.804, 3.389, 15.308], [4.485, 7.405, 16.244], [9.764, 2.35, 20.832], [2.765, 0.876, 22.218], [9.673, 9.83, 18.314], [4.514, 4.832, 22.59], [7.696, 0.168, 17.273], [4.792, 0.614, 18.591], [10.147, 8.704, 16.77], [7.628, 2.038, 12.135], [7.109, -0.033, 15.301], [8.518, 3.14, 13.516], [0.405, 0.369, 13.932], [5.454, 6.9, 14.537], [3.452, 7.23, 12.629], [1.437, 6.373, 17.566], [9.147, 5.491, 12.628], [3.208, 5.468, 13.474], [4.731, 10.208, 14.205], [0.955, 3.833, 18.97], [6.561, 5.306, 16.181]]}, "run_times": ["melt and quench of 2 cells with the learned potential PET-MAD, 64 runs (156 atoms): 2,317 to 8,830 s each on 4 vCPUs (AMD EPYC, Intel Xeon).", "r²SCAN relaxation, 128 runs (156 atoms): 82 to 700 s each on 16 vCPUs (AMD EPYC, Intel Xeon).", "HSE06 single point, 4 runs (156 atoms): 394 to 645 s each on 16 vCPUs (AMD EPYC, Intel Xeon)."]}